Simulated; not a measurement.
{"formula": "Sr3Mg3Sn8", "space_group": "Immm", "property": "relaxed structure and formation energy", "method": {"name": "r²SCAN", "program": "dft", "known_error": "On alloys and other crystals with few anions or none in our tests, it missed measured formation enthalpies by 0.05 eV per atom and volumes by 1.5% on average. Its competing phases and elements may have used any of our builds. Put on one zero, their energies agreed within 0.13 meV per atom in nine of ten, but about one magnetic run in fifty ended in another state."}, "notes": ["A learned potential took the relaxation's first steps, and DFT finished it. No distortion of lower symmetry was looked for, except any that an order of spins or orbitals brings, so the crystal may be unstable against one.", "The values with spin–orbit coupling rest on a further run, with no atom moved. All the others leave it out.", "The hull is built from a list of measured and predicted phases of these elements, in the same method. Most of those were relaxed by a learned potential and then loosely by DFT, which in a few left the potential's cell as it was.", "The states at the Fermi level are averaged over about 0.1 eV.", "A label such as Sr1 counts that element's sites, in the structure's order.", "The formation energy is relative to fcc Sr (ferromagnetic in r²SCAN, unlike the real metal; the moments lower that metal by about 8 meV per Sr atom), hcp Mg and grey Sn.", "Our list of phases has no other structure of this formula, so none was compared.", "r²SCAN puts grey tin, the reference for Sn, about 0.1 eV per atom too far below white tin, the metal (against the real difference in Mehl et al., arXiv:2010.07168). So a metal's formation energy can be about 0.1 eV too high for each Sn atom, as our fit to measured intermetallics also finds, with a wide scatter. That changes its energy above the hull only where elemental Sn is a competing phase."], "structure": {"cell": {"a": 4.495, "b": 11.629, "c": 15.639}, "sites": [["Sr", "2a", 0, 0, 0], ["Sr", "4i", 0, 0, 0.2929], ["Mg", "2d", 0.5, 0, 0.5], ["Mg", "4h", 0, 0.2026, 0.5], ["Sn", "8l", 0, 0.3043, 0.1342], ["Sn", "8l", 0, 0.3618, 0.3487]], "relaxed_in": "r²SCAN", "before_relaxation": {"source": "a calculated one from the Alexandria database", "space_group": "Immm", "cell": {"a": 4.665, "b": 11.754, "c": 14.996}, "sites": [["Sr", "2a", 0, 0, 0], ["Sr", "4i", 0, 0, 0.2936], ["Mg", "2d", 0.5, 0, 0.5], ["Mg", "4h", 0, 0.1864, 0.5], ["Sn", "8l", 0, 0.304, 0.1377], ["Sn", "8l", 0, 0.3621, 0.351]]}}, "values": {"formation_energy_eV_per_atom": -0.343, "energy_above_hull_meV_per_atom": 129, "cohesive_energy_eV_per_atom": 2.96, "band_gap_eV": 0.0, "states_at_fermi_level_per_eV_per_atom": 0.4, "unenhanced_sommerfeld_coefficient_mJ_per_K2_per_mol_of_atoms": 0.94, "density_g_per_cm3": 5.22, "volume_Å3_per_atom": 29.2, "magnetic_order": "none", "formation_energy_with_spin_orbit_eV_per_atom": -0.343, "band_gap_with_spin_orbit_eV": 0.0, "states_at_fermi_level_with_spin_orbit_per_eV_per_atom": 0.4, "dimensions_of_bonding": 3, "is_polar": false, "nearest_neighbours_Å": {"Sn–Sn": 2.98, "Mg–Sn": 3.0, "Sr–Sn": 3.4}, "neighbours": {"Sr1": "12 Sn (8 at 3.64 and 4 at 4.11 Å) and 4 Mg at 4.13 Å", "Sr2": "8 Sn (4 at 3.40 and 4 at 3.54 Å) and 4 Mg (2 at 3.94 and 2 at 4.00 Å)", "Mg1": "4 Sn at 3.10 Å, 4 Mg at 3.26 Å and 4 Sr at 3.94 Å", "Mg2": "6 Sn (2 at 3.00 and 4 at 3.08 Å), 2 Mg at 3.26 Å and 4 Sr (2 at 4.00 and 2 at 4.13 Å)", "Sn1": "3 Sn (2 at 2.98 and 1 at 3.42 Å), 3 Mg (2 at 3.08 and 1 at 3.10 Å) and 3 Sr (2 at 3.40 and 1 at 4.11 Å) [1 more Sr at 4.32 Å]", "Sn2": "4 Sn (2 at 2.98, 1 at 3.21 and 1 at 3.42 Å), 1 Mg at 3.00 Å and 4 Sr (2 at 3.54 and 2 at 3.64 Å) [1 more Sr at 4.30 Å]"}, "lowest_mixture_of_other_formulas": [{"formula": "SrSn2", "space_group": "P6_3mc", "share_of_atoms": 0.643, "formation_energy_eV_per_atom": -0.604, "structure_is_by_analogy": true}, {"formula": "Mg2Sn", "space_group": "Fm-3m", "share_of_atoms": 0.321, "formation_energy_eV_per_atom": -0.26, "structure_is_from": "the Materials Project"}, {"formula": "Sn", "share_of_atoms": 0.036}], "energy_above_that_mixture_meV_per_atom": 129}, "notes_on_the_results": {"notes": ["No moments survive from a start with parallel spins."]}, "run_times": {"relaxation_and_ground_state": ["The learned potential PET-MAD, first guess at the structure, which DFT may not use (14 atoms): 39 s on 4 vCPUs (AMD EPYC).", "r²SCAN single point, 2 runs (14 atoms): 16 s (81 k-points, light settings) and 27 s (24 k-points, spin-polarised) on 4 vCPUs (Intel Xeon).", "r²SCAN single point, 2 runs (14 atoms): 6 s (81 k-points, spin-polarised, light settings) and 9 s (288 k-points) on 16 vCPUs (AMD EPYC).", "r²SCAN relaxation, 2 runs (14 atoms): 13 s (135 k-points, 7 steps) and 34 s (288 k-points, 11 steps) on 16 vCPUs (AMD EPYC).", "r²SCAN single point with band energies (14 atoms, 135 k-points, bands at 119 k-points): 21 s on 16 vCPUs (AMD EPYC).", "r²SCAN single point with density of states (14 atoms, 48 k-points, 384-point k-mesh for the density of states): 24 s on 16 vCPUs (Intel Xeon).", "r²SCAN+SOC single point with density of states (14 atoms, 48 k-points, 384-point k-mesh for the density of states): 45 s on 16 vCPUs (AMD EPYC).", "Together these used 46 vCPU-minutes."]}}